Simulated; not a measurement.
{"formula": "Ta2Pd3Se8", "space_group": "Pbam", "property": "point defect", "of": {"defect": "Mo on Ta's site"}, "method": {"name": "HSE06 supercell at one k-point, with the atoms held where r²SCAN left them after a search in PBEsol, and corrected for its size", "program": "VASP 6.6.1, with our DFT code for the band gap and the permittivities, and pydefect 0.10.1 for the correction"}, "notes": ["Charges from +1 to −3 were calculated, in a supercell of 78 atoms whose images lie 10.7 Å apart. There, at one mean-value k-point, away from Γ, VASP relaxed 19 defect structures with PBEsol, and then, with r²SCAN, the best at each charge that the defect held. A relaxation stops, often at its first step in the second functional, once it is predicted to gain under 4 meV more in the first or 8 meV in the second, and that gain is counted. One that runs out of steps may have up to 50 meV left. The size correction (after Kumagai and Oba) uses a static permittivity of 11.5 to 17.7 by axis.", "Only the nearest neighbours are listed, so longer bonds may be left out."], "caution": "Some of these results are doubtful; see the notes after them.", "structure": {"cell": {"a": 11.053, "b": 15.456, "c": 3.583}, "sites": [["Pd", "2a", 0, 0, 0], ["Pd", "4g", 0.1406, 0.2782, 0], ["Ta", "4h", 0.2007, 0.8769, 0.5], ["Se", "4g", 0.0322, 0.8434, 0], ["Se", "4g", 0.2223, 0.9996, 0], ["Se", "4h", 0.0679, 0.3759, 0.5], ["Se", "4h", 0.2334, 0.7134, 0.5]], "relaxed_in": "r²SCAN", "starting_structure": "a calculated one from the Materials Project"}, "values": {"host_band_gap_eV": 1.24, "stable_charges": [1, 0], "transition_levels": [{"charges": "+1/0", "above_valence_band_eV": 0.64, "below_conduction_band_eV": 0.6}]}, "ground_state": {"method": "r²SCAN", "program": "our DFT code", "energy_above_hull_meV_per_atom": 0, "magnetic_order": "none"}, "notes_on_the_results": {"notes": ["VASP then ran HSE06 on four of the defect's structures and on the perfect cell, with the atoms held. Those are the states that were stable in r²SCAN or might become so, with any other spin that lay lowest in PBEsol but that neither of the two could hold, and the hybrid hasn't tested any other charge. The valence-band top is the perfect cell's highest level, moved by r²SCAN's step from its k-point to the true top, and the gap of 1.2 eV is HSE06's by our DFT code. These values leave out spin–orbit coupling, which narrows the ground state's gap by 0.02 eV.", "As the Fermi level rises through the gap, the defect's charge goes from +1 to 0. (+1/0) lies 0.64 eV above the valence-band top and 0.60 eV below the conduction-band bottom. No negative state was found to be stable in the gap (though the crossing (0/−1) lies only 0.35 eV inside the conduction band).", "Counting from the valence-band top, the study from r²SCAN's energies, in the same gap, has (+1/0) at 0.80 eV.", "At a charge of +1, it has 6 Se at 2.50 to 2.59 Å and 2 Pd at 2.93 Å, where Ta had 6 Se at 2.55 to 2.64 Å and 2 Pd at 2.93 Å. At a charge of 0, with one unpaired electron and 80% of the atoms' spin on one Mo, it has 6 Se at 2.52 to 2.58 Å and 2 Pd at 2.97 Å, where Ta had 6 Se at 2.55 to 2.64 Å and 2 Pd at 2.93 Å.", "At a charge of −1, HSE06 leaves a force of 0.7 eV/Å, net of any in the perfect cell, on an atom of a localised state that misses being stable by 0.35 eV, so that state might gain up to some tenths of an eV by relaxing.", "Where Mo has a partly filled d or f shell, its levels are less sure, since its structures and spins come from semilocal functionals, and a hybrid too can misplace such a shell. At a charge of −1 the extra electrons spread widely from each of the search's usual starting structures that settled in PBEsol, whose conduction band lies too low. So four distorted starting structures were relaxed again at a k-point where that band lies 0.41 eV higher. None gave a settled structure with those electrons localised in the gap. A DX centre isn't ruled out.", "The remaining notes are on the crystal's structure and ground state.", "At its size, the gap in r²SCAN is typically 20 to 40% too narrow, by our tests, and can be under half the real one."], "on_the_method": {"known_error": "Twenty donors' levels were 0.13 eV from measured ones on average, but the eight deeper than 0.1 eV were 0.3 off and the worst 1.2."}}, "run_times": {"this_property": ["Our DFT code, r²SCAN single point (26 atoms, 20 k-points): 28 s on 4 vCPUs (AMD EPYC).", "Our DFT code, HSE06 single point with band energies (26 atoms, 24 k-points, bands at 5 k-points): 6.0 min on 32 vCPUs (AMD EPYC).", "Our DFT code, HSE06 single point (26 atoms, 24 k-points): 4.1 min on 32 vCPUs (AMD EPYC).", "Our DFT code, r²SCAN single point with band energies (26 atoms, 32 k-points, bands at 4 k-points): 44 s on 4 vCPUs (AMD EPYC).", "Our DFT code, r²SCAN DFPT Γ-point phonons, permittivity and Born charges with their ground state (26 atoms, 40 k-points, 144-point k-mesh for the density and further k-points of its own for the field's response): 18 s on one H100 GPU.", "pydefect, finite-size charge corrections, 26 runs: 2 to 5 s each on 4 vCPUs, summing to 66 s.", "Its runs, timed or not, include those on the perfect crystal, and the semilocal search for the defect's structures."]}}